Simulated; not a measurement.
{"formula": "Sr5CrN5", "space_group": "C2/m", "property": "band gap", "method": {"name": "HSE06, without phonons or spin–orbit coupling, but for the values that name the coupling", "program": "dft", "known_error": "In our tests on eight compounds of Cr, Fe, Co or Ni without moments, HSE06's gap was always wider than the measured one, by 0.5 to 2.3 eV, about as much as it lay above plain r²SCAN's."}, "notes": ["HSE06's band edges were sought on its k-mesh, at points where the ground state's bands lie at or near their edges, and where its own levels pointed to a narrower gap. So a place that symmetry doesn't fix is usually taken from those bands, and is only rough.", "Coordinates of k are in the reciprocal axes of the conventional cell."], "structure": {"cell": {"a": 10.031, "b": 11.181, "c": 8.948, "beta": 110.74}, "sites": [["Sr", "4i", 0.0748, 0, 0.1969], ["Sr", "4i", 0.337, 0, 0.0097], ["Sr", "4i", 0.3901, 0, 0.6137], ["Sr", "8j", 0.1728, 0.2687, 0.7586], ["Cr", "4g", 0, 0.243, 0], ["N", "4i", 0.3423, 0, 0.3147], ["N", "8j", 0.0663, 0.3333, 0.1691], ["N", "8j", 0.1326, 0.1495, 0.9855]], "relaxed_in": "r²SCAN", "starting_structure": "a guess, made by putting other elements into another crystal's structure, and relaxing or resizing it with learned potentials"}, "values": {"band_gap_eV": 0.59, "gap_type": "indirect", "valence_top_at": "zone-boundary point k = (0.5, 0.5, −0.5)", "conduction_bottom_at": "near k = (0, 0.66, 0)", "least_direct_gap_eV": 0.77, "least_direct_gap_at": "near k = (0.33, 0.62, −0.13)", "band_gap_with_spin_orbit_eV": 0.59}, "ground_state": {"method": "r²SCAN", "program": "dft", "energy_above_hull_meV_per_atom": 2, "band_gap_eV": 0.35, "magnetic_order": "none"}, "notes_on_the_results": {"notes": ["Spin–orbit coupling doesn't change the gap in r²SCAN on this structure, and so is taken not to change HSE06's."]}, "run_times": {"this_property": ["HSE06 single point with band energies (22 atoms, 45 k-points, bands at 7 k-points): 27 s on 32 vCPUs (AMD EPYC).", "HSE06 single point (22 atoms, 45 k-points): 42 s on 32 vCPUs (AMD EPYC).", "r²SCAN+SOC single point with band energies (22 atoms, 36 k-points, with a search for the band edges over many further k-points): 24 s on 16 vCPUs (AMD EPYC).", "Together these used 43 vCPU-minutes.", "Of these, the runs added for a study of the band edges with spin–orbit coupling (methods run: r²SCAN+SOC) used 6.4 vCPU-minutes.", "A calculation may also rest on runs that weren't added for it."]}}